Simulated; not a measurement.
{"formula": "Nd10OSe14", "space_group": "I4_1/acd", "property": "a calculation that gave no result", "of": "the gap and the moments in a hybrid functional", "method": {"name": "a hybrid functional, starting from the crystal as relaxed in r²SCAN+rVV10", "program": "The DFT code for the ground state", "settings": {"hybrid": "r2SCAN0"}, "in_general": "Bands and any moments are made self-consistent in the hybrid from the ground state's magnetic order, with atoms held and without spin–orbit coupling. The less a crystal screens, the more exact exchange it needs. In our tests against 125 nonmagnetic solids' measured gaps, HSE06 was mostly nearer where PBE0 gave under 5 eV, which averaged 0.5 too wide. PBE0 was nearer above. Beyond 6.5 eV both fell short. The DFT code gives the levels and the moments, and our own scripts find the band edges among them.", "caveats": ["Our PAW files hold the 4f electrons of Nd in the core, as those of a trivalent ion, so its 4f moments and levels are left out unless a method treats that shell by name."]}, "notes": ["Its times may leave out other runs that it had begun."], "structure": {"origin_choice": 2, "cell": {"a": 15.652, "c": 20.69}, "sites": [["Nd", "16f", 0.1336, 0.3836, 0.125], ["Nd", "32g", 0.0048, 0.1209, 0.8097], ["Nd", "32g", 0.1298, 0.0271, 0.0474], ["O", "8a", 0, 0.25, 0.375], ["Se", "16e", 0.3541, 0, 0.25], ["Se", "32g", 0.0225, 0.1185, 0.5024], ["Se", "32g", 0.0386, 0.0705, 0.1717], ["Se", "32g", 0.1566, 0.0713, 0.9071]], "relaxed_in": "r²SCAN+rVV10", "starting_structure": "a measured one from the Crystallography Open Database"}, "notes_on_the_results": {"notes": ["For this cell, the quick way to the hybrid's levels needs more memory than its run had here, and the other way might outlast the hours that it's given."]}, "run_times": {"this_calculation": ["The DFT code, check of an input that wasn't run, unfinished, 2 runs: 10 to 13 s each on 32 vCPUs (AMD EPYC)."]}}